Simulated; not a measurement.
{"formula": "CaSc2Se3", "space_group": "Immm", "property": "Bader charges", "method": {"name": "r²SCAN, with Bader's analysis of the density", "program": "our DFT code", "known_error": "In our tests on over 100 crystals, our DFT code's and VASP's mean charges of an element differed by 0.01 e in the median, and by about 0.3 e at most, in perchlorates, where our DFT code's match a calculation with all the electrons."}, "notes": ["Sites are numbered by element in the order of the structure's list, and are given only where an element's atoms differ by 0.05 e or more.", "A Bader charge is not an oxidation state: in a salt it's usually smaller, and in an alloy it also counts how the atoms share the space.", "Our own script averages the atoms' charges, and gives any maximum of the density on a bond between two like atoms of a non-metal or metalloid to those atoms.", "Electrons between the atoms, as in an electride, count as an atom's unless the density has a maximum there."], "structure": {"cell": {"a": 3.943, "b": 5.621, "c": 11.869}, "sites": [["Ca", "2a", 0, 0, 0], ["Sc", "4i", 0, 0, 0.3393], ["Se", "2d", 0.5, 0, 0.5], ["Se", "4j", 0.5, 0, 0.1765]], "relaxed_in": "r²SCAN", "starting_structure": "a calculated one from the Alexandria database"}, "values": {"mean_charges_e": {"Ca": 1.41, "Sc": 1.61, "Se": -1.54}, "charges_of_unlike_sites_e": {"Se1": -1.59, "Se2": -1.52}, "mean_basin_volumes_Å3": {"Ca": 12.9, "Sc": 12.0, "Se": 31.6}}, "ground_state": {"method": "r²SCAN", "program": "our DFT code", "energy_above_hull_meV_per_atom": 67, "magnetic_order": "none"}, "run_times": {"this_property": ["Our DFT code, r²SCAN single point with Bader charges (6 atoms, 648 k-points): 20 s on 4 vCPUs (AMD EPYC)."]}}